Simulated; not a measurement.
{"material": "Im-3m W(111) on R-3m Sb(0001)", "family": "joints between two conductors", "design": {"substrate": "Sb", "film": "W", "fit": 1}, "method": "One abrupt interface between two stoichiometric slabs in vacuum, at 0 K, with the film strained to the substrate. Indices are on the axes of each space group's standard setting. Each crystal was relaxed beforehand in r²SCAN+rVV10 in VASP. The learned potential PET-MAD ranked its faces and endings, and with D3 chose the arrangement, and but for magnetic metals and some other magnets set the film's thinning and inner displacements and each slab's far face, which DFT holds as they are. r²SCAN+rVV10 in our DFT code (PAW, 480 eV, dipole correction) relaxed up to 6 Å on each side of the interface, and the same atoms of each slab alone, for up to three pairs of endings. The values are those of the pair with the highest work of separation less the cost of its two cuts, which is the potential's less what the bare slabs gain in DFT.", "check_against_measurements": {"summary": "The works were compared with published values for 30 pairs. The 6 pairs of solid elements, whose values rest on estimated surface energies, were 0.27 J/m² off (root mean square), but the 24 of a metal on a carbide, nitride or boride, mostly measured as liquid drops and then raised by 28% (the median by which the solid metals' calculated surface energies exceed their liquids' measured surface tensions), were 1.3 J/m² too high on average, and their differences hardly beat predicting none (1.15 against 1.26 J/m²). The work functions of 41 faces, nearly all of elements, were 0.31 eV off, and 0.11 eV too low on average. Works between other compounds, and the distance, are unchecked. About a fifth of the library was added after this comparison: most of its magnets, ordered alloys and semimetals, every crystal of over 24 atoms, and those with Pr, Nd or a noble gas.", "properties": {"work of separation": {"bar": "missed, with an error in a change of 1.18 J/m², against a bar of 0.45 and 1.44 for predicting no change", "least_change_taken_as_resolved": "1.45 J/m²"}, "contact potential": {"bar": "missed, with an error in a change of 0.41 eV, against a bar of 0.30 and 0.82 for predicting no change", "least_change_taken_as_resolved": "0.45 eV"}}}, "warnings": ["Nothing tests how far the two crystals would react in time, or whether this interface could be grown. Other faces, endings or oxygen contents can give very different values."], "caution": "Some of these results are doubtful; see the notes after them.", "substrate": {"formula": "Sb", "space_group": "R-3m", "lattice_lengths_A": [4.33, 4.33, 11.337], "face": "(0001)", "cells_in_the_ending": 1, "outer_planes_before_relaxing": "Sb, Sb at 1.5 Å", "bare_work_function_eV": 4.26}, "film": {"formula": "W", "space_group": "Im-3m", "lattice_lengths_A": [3.159, 3.159, 3.159], "face": "(111)", "cells_in_the_ending": 1, "outer_planes_before_relaxing": "W, W at 0.9 Å, W at 1.8 Å, W at 2.7 Å", "note": "The lattice lengths are the unstrained crystal's, and the bare levels the strained film's.", "bare_work_function_eV": 4.31}, "fit": "1 cell of W(111) on 1 of Sb(0001), with [1-10] along [1-210], in 16.2 Å² and 21 atoms; the film is strained by −3.1% and −3.1% in the plane and +2.9% along its normal", "values": {"work_of_separation_J_per_m2": 2.76, "shortest_distance_across_A": 2.75, "contact_potential_eV": 0.05}, "standard_errors": {}, "definitions": {"work_of_separation_J_per_m2": "The energy to part the interface into two relaxed slabs, with the film still strained.", "shortest_distance_across_A": "The shortest distance between an atom of the substrate and one of the film.", "contact_potential_eV": "The film's work function less the substrate's, on the bare faces that join."}, "search": ["the learned potential PET-MAD, with D3's dispersion, relaxed 32 placings, and has a work of separation of 3.15 J/m² for this one", "Sb ends, before relaxing and in one cell of its face, in Sb, Sb at 1.5 Å"], "other_endings": [], "bonding": "shortest distance across 2.75 Å (W–Sb, the film's atom first); contacts within 1.17 times their covalent radii and 0.7 Å of both atoms' shortest: W–Sb 49.3 per nm² at 2.75–3.22 Å", "structure": {"cell_A": [[4.33, 0.0, 0.0], [-2.165, 3.75, 0.0], [0.0, 0.0, 38.4]], "symbols": "Sb Sb Sb Sb Sb Sb Sb Sb W W W W W W W W W W W W W", "substrate_atoms": 8, "positions_from_the_learned_potential_A": [[0.0, 0.01, 6.71], [2.17, 1.25, 8.21], [0.0, 2.5, 10.53], [2.16, 3.75, 12.02], [2.16, 1.25, 14.28], [-0.0, 2.5, 15.85], [2.16, 3.75, 17.75], [2.15, 1.25, 19.56], [2.16, 3.74, 31.69], [2.16, 1.24, 30.92], [-0.01, 2.49, 30.07], [2.15, 3.74, 29.11], [2.15, 1.24, 28.16], [-0.01, 2.49, 27.22], [2.15, 3.74, 26.28], [2.15, 1.24, 25.34], [-0.02, 2.49, 24.41], [2.15, 3.74, 23.48], [2.15, 1.24, 22.57], [-0.01, 2.49, 21.6], [2.15, 3.75, 20.73]], "relaxed_positions_A": [[0.0, 0.01, 6.71], [2.17, 1.25, 8.21], [0.0, 2.5, 10.53], [2.16, 3.75, 12.02], [2.16, 1.25, 14.28], [-0.03, 2.51, 15.91], [2.18, 3.73, 17.76], [2.12, 1.26, 19.61], [2.12, 3.77, 31.73], [2.12, 1.27, 30.96], [-0.05, 2.51, 30.11], [2.11, 3.77, 29.15], [2.11, 1.27, 28.2], [-0.05, 2.52, 27.26], [2.11, 3.77, 26.32], [2.11, 1.27, 25.37], [-0.05, 2.51, 24.44], [2.11, 3.77, 23.5], [2.12, 1.26, 22.61], [-0.05, 2.51, 21.62], [2.11, 3.77, 20.76]], "largest_force_eV_per_A": 0.016}, "notes_on_the_results": {"warnings": ["Sb has few states at its Fermi level, which its faces, strain or doping can therefore move, and it's calculated without spin–orbit coupling."]}, "run_times": ["structure search with the learned potential PET-MAD and D3 (21 atoms): 60 s on 16 vCPUs (Intel Xeon).", "r²SCAN+rVV10 relaxation of a slab in our DFT code, 3 runs (8 to 21 atoms): 20 to 76 s each on 16 vCPUs (AMD EPYC, Intel Xeon).", "r²SCAN+rVV10 single point of a slab in our DFT code, 3 runs (8 to 21 atoms): 21 to 71 s each on 16 vCPUs (AMD EPYC)."]}